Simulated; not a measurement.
{"series": "β-hydride elimination, as the crystal changes (reaction: B(C₂H₅)₂* → BC₂H₅* + H* + C₂H₄(g); face: (001)-2×1; cover of the other sites: none; site: the two atoms of one dimer; other atom's group: H)", "what_changes": "the crystal", "about": "These values are gathered from the members' own records, and the series may have further members that aren't given here. A pair of members is compared in the methods that have both. The methods disagree on it if two put it in opposite orders, each by more than any stated margin, and it's otherwise too close to tell if one is within that margin. Signs are counted likewise. A percentage is null where the mean size is within the margin. Agreement between methods doesn't show that they're right.", "quantities": [{"quantity": "the largest rise on the whole way from the reactants to the products, any desorption included, in eV", "methods_and_checks": ["Plane-wave PAW DFT on slabs in the DFT code, with no zero-point terms. A learned potential proposed the structures, r²SCAN+rVV10 converged them, and any other method is a single point on those. Too few measurements were found to check this sort of step. Against 2 barriers to ethylene's leaving from ethyl groups on Si(001), with and without Ge, with zero-point terms added and the lowest of our mechanisms for each, r²SCAN+rVV10 was off by 0.06 eV on average (3% of their mean size), and too high in 1. On the same structures the error was 0.17 eV (9%) in HSE06-D3(BJ), 0.16 eV (8%) in rev-vdW-DF2, 0.59 eV (31%) in RPBE. Both references rest on desorption peaks with an assumed prefactor, and are uncertain by about 15%. RPBE has no dispersion term, so can put a state that dispersion binds, as it does a large adsorbed molecule, far too high. The methods' agreement is therefore also counted without it."], "members": [{"member": "Ge, at the two atoms of one dimer (Ge–B(C₂H₅)₂ and Ge–H)", "note": "Its own record lists a doubt. Its largest rise ends at a product far above its lowest.", "r²SCAN+rVV10": 2.42, "HSE06-D3(BJ)": 2.62, "rev-vdW-DF2": 2.3, "RPBE": 2.09}, {"member": "Si, at the two atoms of one dimer (Si–B(C₂H₅)₂ and Si–H)", "note": "Its own record lists a doubt. On a finer k-mesh, r²SCAN+rVV10 gives 2.19 eV. Its largest rise ends at a product far above its lowest. The program warned of one of its states in HSE06-D3(BJ).", "r²SCAN+rVV10": 2.27, "HSE06-D3(BJ)": 2.58, "rev-vdW-DF2": 2.25, "RPBE": 1.99}], "agreement": {"margin": 0.03, "all methods but RPBE": {"on_each_member's_sign": {"agree": 2, "disagree": 0}, "on_each_pair's_order": {"agree": 1, "disagree": 0}}, "all methods": {"on_each_member's_sign": {"agree": 2, "disagree": 0}, "on_each_pair's_order": {"agree": 1, "disagree": 0}}, "HSE06-D3(BJ) against r²SCAN+rVV10": {"on_each_member's_sign": {"agree": 2, "disagree": 0}, "on_each_pair's_order": {"agree": 1, "disagree": 0}, "mean_difference": 0.255, "mean_absolute_difference_as_percent_of_the_mean_size": 10.9, "mean_absolute_difference_in_changes_between_members_as_percent_of_their_mean_size": 73.3}, "rev-vdW-DF2 against r²SCAN+rVV10": {"on_each_member's_sign": {"agree": 2, "disagree": 0}, "on_each_pair's_order": {"agree": 1, "disagree": 0}, "mean_difference": -0.07, "mean_absolute_difference_as_percent_of_the_mean_size": 3.0, "mean_absolute_difference_in_changes_between_members_as_percent_of_their_mean_size": 66.7}, "RPBE against r²SCAN+rVV10": {"on_each_member's_sign": {"agree": 2, "disagree": 0}, "on_each_pair's_order": {"agree": 1, "disagree": 0}, "mean_difference": -0.305, "mean_absolute_difference_as_percent_of_the_mean_size": 13.0, "mean_absolute_difference_in_changes_between_members_as_percent_of_their_mean_size": 33.3}}}, {"quantity": "the reaction energy, in eV", "methods_and_checks": ["Plane-wave PAW DFT on slabs in the DFT code, with no zero-point terms. A learned potential proposed the structures, r²SCAN+rVV10 converged them, and any other method is a single point on those. Too few measurements were found to check this sort of step. Against 2 barriers to ethylene's leaving from ethyl groups on Si(001), with and without Ge, with zero-point terms added and the lowest of our mechanisms for each, r²SCAN+rVV10 was off by 0.06 eV on average (3% of their mean size), and too high in 1. On the same structures the error was 0.17 eV (9%) in HSE06-D3(BJ), 0.16 eV (8%) in rev-vdW-DF2, 0.59 eV (31%) in RPBE. Both references rest on desorption peaks with an assumed prefactor, and are uncertain by about 15%. RPBE has no dispersion term, so can put a state that dispersion binds, as it does a large adsorbed molecule, far too high. The methods' agreement is therefore also counted without it."], "members": [{"member": "Ge, at the two atoms of one dimer (Ge–B(C₂H₅)₂ and Ge–H)", "note": "Its own record lists a doubt. Its largest rise ends at a product far above its lowest.", "r²SCAN+rVV10": 1.71, "HSE06-D3(BJ)": 1.9, "rev-vdW-DF2": 1.75, "RPBE": 1.59}, {"member": "Si, at the two atoms of one dimer (Si–B(C₂H₅)₂ and Si–H)", "note": "Its own record lists a doubt. Its largest rise ends at a product far above its lowest.", "r²SCAN+rVV10": 0.97, "HSE06-D3(BJ)": 1.17, "rev-vdW-DF2": 0.98, "RPBE": 0.82}], "agreement": {"margin": 0.03, "all methods but RPBE": {"on_each_member's_sign": {"agree": 2, "disagree": 0}, "on_each_pair's_order": {"agree": 1, "disagree": 0}}, "all methods": {"on_each_member's_sign": {"agree": 2, "disagree": 0}, "on_each_pair's_order": {"agree": 1, "disagree": 0}}, "HSE06-D3(BJ) against r²SCAN+rVV10": {"on_each_member's_sign": {"agree": 2, "disagree": 0}, "on_each_pair's_order": {"agree": 1, "disagree": 0}, "mean_difference": 0.195, "mean_absolute_difference_as_percent_of_the_mean_size": 14.6, "mean_absolute_difference_in_changes_between_members_as_percent_of_their_mean_size": 1.4}, "rev-vdW-DF2 against r²SCAN+rVV10": {"on_each_member's_sign": {"agree": 2, "disagree": 0}, "on_each_pair's_order": {"agree": 1, "disagree": 0}, "mean_difference": 0.025, "mean_absolute_difference_as_percent_of_the_mean_size": 1.9, "mean_absolute_difference_in_changes_between_members_as_percent_of_their_mean_size": 4.1}, "RPBE against r²SCAN+rVV10": {"on_each_member's_sign": {"agree": 2, "disagree": 0}, "on_each_pair's_order": {"agree": 1, "disagree": 0}, "mean_difference": -0.135, "mean_absolute_difference_as_percent_of_the_mean_size": 10.1, "mean_absolute_difference_in_changes_between_members_as_percent_of_their_mean_size": 4.1}}}]}